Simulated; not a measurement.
{"material": "amorphous Al₇₂Ti₁₉Mg₉ oxide", "nominal_atomic_percent": {"Al": 28.24, "Mg": 3.53, "O": 60.78, "Ti": 7.45}, "how_its_cells_were_made": "The learned potential PET-MAD-S 1.6 cooled 6 melts of about 99 atoms (starting temperature 2900 to 3600 K) at 65 to 78 K/ps, with its pressure corrected to DFT's, to 45% of their starting temperature, and then to 300 K in a few ps. VASP, in r²SCAN+rVV10 without spin, then relaxed each glass's atoms and volume at 0 K. Springs kept the hot anions from pairing. So fast a quench leaves more disorder than a real glass has, and the composition may really crystallise or unmix.", "cell": "Number 5 of 6. One cell's values scatter about the glass's.", "atoms_in_the_cell": {"Al": 28, "Mg": 4, "O": 60, "Ti": 7}, "structure": {"method": "A learned potential's quench, last relaxed in r²SCAN+rVV10 by our DFT code.", "cubic_cell_side_angstrom": 10.394, "positions_angstrom": {"Al": [[7.49, 2.27, 4.96], [2.35, 3.9, 6.24], [0.63, 2.06, 6.72], [2.71, 9.02, 5.75], [5.55, 5.29, 2.51], [7.15, 9.37, 3.53], [0.39, 0.5, 9.65], [1.77, 3.8, 3.22], [2.55, 8.62, 2.67], [5.48, 7.18, 5.7], [7.21, 4.73, 7.5], [8.62, 1.29, 7.54], [7.33, 8.97, 6.65], [3.61, 2.8, 1.62], [1.9, 0.98, 4.03], [8.03, 7.1, 2.1], [2.4, 6.47, 4.66], [4.62, 3.76, 8.23], [7.85, 8.45, 9.7], [9.71, 7.51, 4.62], [10.15, 9.84, 2.33], [7.93, 0.73, 0.82], [9.28, 0.19, 4.93], [5.28, 7.94, 1.17], [5.57, 4.2, 5.39], [4.96, 8.42, 8.68], [1.99, 3.19, 9.47], [2.95, 6.02, 1.44]], "Mg": [[3.58, 0.22, 0.46], [6.78, 4.08, 0.31], [0.36, 7.76, 0.14], [6.26, 0.88, 8.86]], "O": [[8.9, 4.15, 0.73], [8.01, 3.09, 3.43], [8.77, 7.61, 0.59], [6.55, 8.05, 2.38], [1.91, 6.58, 0.22], [2.01, 5.62, 6.94], [5.71, 8.3, 7.14], [7.53, 10.16, 9.87], [8.94, 8.84, 3.25], [6.09, 7.93, 9.99], [8.32, 2.39, 8.84], [9.18, 9.07, 5.84], [0.77, 4.53, 9.12], [0.49, 6.95, 8.48], [4.82, 2.03, 8.28], [6.98, 0.22, 2.23], [2.78, 6.89, 2.95], [2.13, 0.14, 9.43], [3.57, 7.38, 8.62], [1.79, 2.02, 5.4], [3.68, 7.51, 5.45], [6.22, 5.74, 6.45], [7.17, 5.49, 1.86], [4.53, 1.24, 1.98], [1.06, 7.6, 4.55], [3.87, 8.93, 1.49], [3.3, 4.53, 9.15], [6.72, 8.35, 4.97], [1.08, 8.92, 1.74], [7.08, 3.43, 6.26], [4.16, 3.94, 6.49], [0.11, 4.04, 3.02], [7.59, 0.49, 4.53], [0.41, 3.8, 6.5], [5.75, 2.62, 4.31], [4.69, 6.27, 1.3], [9.24, 1.73, 5.87], [8.23, 8.15, 8.0], [9.62, 6.55, 6.13], [2.68, 9.78, 4.06], [2.36, 2.18, 2.86], [3.15, 2.26, 0.05], [10.31, 0.88, 7.87], [9.01, 6.31, 3.38], [10.19, 9.22, 9.34], [2.18, 2.47, 7.79], [2.35, 4.69, 4.6], [9.66, 0.45, 0.99], [3.54, 10.3, 6.66], [4.66, 10.09, 9.21], [5.28, 5.52, 4.19], [7.27, 0.28, 7.23], [5.22, 3.68, 1.84], [2.67, 4.36, 1.8], [1.29, 9.0, 6.78], [6.14, 4.39, 8.86], [8.81, 4.9, 8.21], [6.98, 2.2, 0.8], [0.47, 2.28, 10.0], [0.2, 0.42, 3.76]], "Ti": [[2.35, 6.15, 8.78], [10.21, 8.48, 7.62], [6.07, 1.93, 2.5], [10.39, 5.44, 7.29], [8.87, 4.45, 2.64], [3.37, 0.81, 8.15], [9.58, 3.59, 9.57]]}}, "density": {"method": "The volume that VASP's r²SCAN+rVV10 gave after the learned potential's quench.", "known_error": "It was 4% from the measured density (root mean square) in 45 oxide glasses and dense films.", "g_per_cm3": 3.18}, "thermal_conductivity": {"method": "Calculated by the harmonic theory of Allen and Feldman, in r²SCAN+rVV10 without spin, by our plane-wave PAW DFT code. That relaxed the cell's atoms again at its volume, to 0.003 eV/Å, and found its force constants by perturbation theory, at 500 eV and Γ. They were interpolated to 4×4×4 wavevectors, with the long-ranged forces of the Born charges. A mode's diffusivity sums its couplings to the others by the heat flux, and we gave that sum's delta function a Gaussian's standard deviation of 1.5 meV, which is four spacings of the lower half of the modes. The modes have Bose–Einstein statistics, and the structure is frozen at every temperature. Anharmonicity, the long free paths of sound waves, any electrons' heat and a film's interfaces are left out.", "known_error": "It usually reads low, and it failed its check on films. For about 55 bulk oxide glasses at room temperature, it gave a median 0.8 of the measured value, and 0.65 to 1.1 for eight in ten. About a quarter of those were measured as diffusivities, which we multiplied by our own heat capacities. For 19 oxide and nitride films the median was 0.8 too, but that range was 0.5 to 1.6, and it predicted the changes between one laboratory's films no better than assuming none. In–Zn and In–Ga–Zn oxides read 0.45 to 0.75, and no oxide of Hf or Zr could be checked. Other temperatures are nearly unchecked, and the cold values can be much lower still, as Si₃N₄'s was at 100 K.", "at_300_k_w_per_m_k": 1.37, "along_x_y_and_z_at_300_k_w_per_m_k": [1.36, 1.38, 1.35], "by_temperature_w_per_m_k": {"100 K": 0.557, "150 K": 0.855, "200 K": 1.08, "250 K": 1.24, "300 K": 1.37, "400 K": 1.52, "500 K": 1.61, "600 K": 1.67}}, "dielectric_response": {"method": "Perturbation theory in r²SCAN+rVV10 by our DFT code, on a shifted 2×2×2 mesh, with the ions' part from the harmonic modes at Γ. One soft mode can dominate that part in a cell.", "known_error": "These weren't themselves checked against measurements. In 356 oxide cells both constants were a median 2% above those of a method in VASP, whose static constant erred by about 25% against measured oxides. That one was 1.6 to 1.8 times too high for five of nine films with much La or Zr, and only 0.4 to 0.6 of the four highest measured constants, those of Nb₂O₅, SrTa₂O₆, LaLuO₃ and a bismuth borate.", "electronic_dielectric_constant": 3.15, "static_dielectric_constant": 11.4, "mean_born_charges_e": {"Al": 2.85, "Mg": 2.08, "O": -1.95, "Ti": 4.09}}, "run_times": ["r²SCAN+rVV10 relaxation, perturbation theory with a field and Allen–Feldman sums in our DFT code (99 atoms): 359 s on 16 vCPUs (AMD EPYC)."]}